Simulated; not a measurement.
{"formula": "C18H12O6Si", "space_group": "P-1", "property": "band gap", "method": {"name": "HSE06, without phonons or spin–orbit coupling, but for the values that name the coupling", "program": "dft", "known_error": ""}, "caution": "The crystal's structure or ground state is in some doubt; see the notes after the results.", "structure": {"cell": {"a": 8.806, "b": 9.379, "c": 10.063, "alpha": 93.72, "beta": 108.62, "gamma": 104.02}, "sites": [["H", "2i", 0.0044, 0.127, 0.3071], ["H", "2i", 0.0407, 0.8967, 0.9418], ["H", "2i", 0.0265, 0.1811, 0.9242], ["H", "2i", 0.0641, 0.7195, 0.9814], ["H", "2i", 0.2472, 0.5631, 0.1205], ["H", "2i", 0.3282, 0.4722, 0.0122], ["H", "2i", 0.2697, 0.0401, 0.3109], ["H", "2i", 0.3215, 0.6157, 0.6212], ["H", "2i", 0.2884, 0.8412, 0.9103], ["H", "2i", 0.376, 0.5514, 0.404], ["H", "2i", 0.449, 0.5373, 0.194], ["H", "2i", 0.5132, 0.3101, 0.0652], ["Si", "2i", 0.2251, 0.3041, 0.1625], ["C", "2i", 0.0169, 0.207, 0.0279], ["C", "2i", 0.0481, 0.2706, 0.498], ["C", "2i", 0.0677, 0.8124, 0.4385], ["C", "2i", 0.0756, 0.2329, 0.3743], ["C", "2i", 0.0676, 0.4121, 0.7022], ["C", "2i", 0.1337, 0.4062, 0.5856], ["C", "2i", 0.1953, 0.3359, 0.3384], ["C", "2i", 0.2545, 0.5089, 0.5545], ["C", "2i", 0.284, 0.4706, 0.4307], ["C", "2i", 0.3227, 0.4864, 0.1189], ["C", "2i", 0.3092, 0.0963, 0.7583], ["C", "2i", 0.3741, 0.1853, 0.1819], ["C", "2i", 0.3622, 0.0667, 0.2597], ["C", "2i", 0.3852, 0.8672, 0.8638], ["C", "2i", 0.4022, 0.9848, 0.7886], ["C", "2i", 0.4754, -0.0157, 0.2731], ["C", "2i", 0.5012, 0.2165, 0.1228], ["C", "2i", 0.5021, 0.1404, 0.6489], ["O", "2i", 0.0555, 0.7212, 0.3185], ["O", "2i", 0.1016, 0.507, 0.8009], ["O", "2i", 0.1603, 0.9358, 0.4739], ["O", "2i", 0.1963, 0.1155, 0.7929], ["O", "2i", 0.377, 0.1905, 0.6788], ["O", "2i", 0.4333, 0.8026, 0.4295]], "relaxed_in": "r²SCAN+rVV10", "starting_structure": "a measured one from the Crystallography Open Database"}, "values": {"band_gap_eV": 3.99, "gap_type": "direct", "valence_top_at": "Γ", "conduction_bottom_at": "Γ", "least_direct_gap_eV": 3.99, "band_gap_with_spin_orbit_eV": 3.99}, "ground_state": {"method": "r²SCAN+rVV10", "program": "dft", "energy_above_hull_meV_per_atom": 324, "band_gap_eV": 3.22, "magnetic_order": "none"}, "notes_on_the_results": {"notes": ["Spin–orbit coupling doesn't change the gap in r²SCAN on this structure, and so is taken not to change HSE06's.", "The remaining notes are on the crystal's structure and ground state.", "The crystal's relaxation moved far from the starting structure.", "Its volume ends 8% smaller than in the measured structure from which it began. The calculation leaves out thermal and zero-point expansion."]}, "run_times": {"this_property": ["HSE06 single point with band energies (74 atoms, 12 k-points, bands at 7 k-points): 34 s on 32 vCPUs (AMD EPYC).", "r²SCAN single point, 2 runs (74 atoms): 9 s (12 k-points) and 29 s (60 k-points) on 16 vCPUs (Intel Xeon).", "r²SCAN single point with band energies, 2 runs (74 atoms, 12 k-points): 24 s (bands at 30 k-points) and 55 s (bands at 68 k-points) on 16 vCPUs (Intel Xeon).", "r²SCAN+SOC single point with band energies (74 atoms, 12 k-points, with a search for the band edges over many further k-points): 48 s on 16 vCPUs (Intel Xeon).", "Together these used 62 vCPU-minutes.", "Of these, the runs added for a study of the band edges with spin–orbit coupling (methods run: r²SCAN, r²SCAN+SOC) used 44 vCPU-minutes.", "A calculation may also rest on runs that weren't added for it."]}}